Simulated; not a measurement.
{"material": "Re on AlP(110)", "family": "semiconductors under one contact", "design": {"semiconductor": "AlP", "face": "(110)", "contact": "Re"}, "name": "Re on AlP(110)", "semiconductor": "AlP", "semiconductor_face": "(110)", "contact": "Re", "contact_structure": "hcp", "contact_space_group": "P6_3/mmc", "spin": "none, so any magnetic order is left out", "terminating_element": null, "segregated_element": null, "method": "Periodic cells of alternating semiconductor and contact, each with two interfaces and its own orientation of the contact, which takes the strain. The learned potential PET-MAD chose each cell's endings and arrangement. Our DFT code then relaxed all but the semiconductor's middle in r²SCAN (PAW, 480 eV). A barrier joins r²SCAN's Fermi level to the bulk's HSE06 band edges through the electrostatic potential in that middle, with spin–orbit coupling in the valence edge. It and the interface energy are means of the cell's two interfaces. The interface energy is against the bulk semiconductor and the strained contact, whose strain energy is the learned potential's, at the chemical potentials given, which are in the middle of any range that is left free, and against the pure element for any added atoms. That with no reservoir has each cell at the potentials that favour it least, of those that the two crystals allow. A relaxation has settled once its forces are under 0.12 eV/Å and the next step promises under 0.03 eV, or once they are under 0.35 eV/Å and two steps have gained under 0.03 eV.", "check_against_measurements": {"summary": "The calculated electron barriers were compared with 84 published values, for cleanly laid metals and a few silicides on 16 semiconductors, and their difference between two semiconductors under one contact was 0.42 eV off (root mean square), or 0.38 eV without two partly finished cases. Diamond, SiC, GaN and ZnO were then set aside, as their barriers had been 0.6 to 1.2 eV off in separate checks of changing the contact, and on the other eleven it was 0.30 eV off, against 0.58 eV for predicting none, with barriers that were 0.16 eV too low on average, and nearly 0.4 eV on ZnS, ZnTe and CdTe. The difference between two contacts on one III–V crystal was worse than predicting none, and so was that between two nitrides or other such compounds on Si or Ge. On Ge, counting a later comparison, six of the seven contacts that were calculated under 0.35 eV measure 0.49 to 0.60. The ordered alloys, InAs, GaSb, AlSb, AlP, BP, BAs, BeTe, CdSe, the polar faces of CdS, compound contacts on any of these but Si and Ge, hole barriers, interface energies and the effect of changing the face are unchecked.", "properties": {"electron barrier": {"bar": "missed, with an error in a change of 0.42 eV, against a bar of 0.40 and 1.50 for predicting no change, once two partly finished cases are counted", "least_change_taken_as_resolved": "0.45 eV"}}, "failed": {"a barrier's change between two contacts on one III–V crystal": "an error in a change of 0.22 eV, against a bar of 0.40 and 0.17 for predicting no change", "a barrier's change between two nitrides or other such compounds on Si or Ge": "an error in a change of 0.36 eV, against a bar of 0.40 and 0.26 for predicting no change"}}, "notes": ["every interface is clean and at 0 K; the search lets the outer 3 to 4 Å of each crystal mix, which for a reactive metal can take up most or all of the contact, as that may be only 11 Å thick", "the search is short and can miss the lowest arrangement, and the barriers have no image lowering or band bending", "the k-mesh is shifted to leave out the zone's centre, so states at a band's very edge aren't sampled; a negative barrier means that the Fermi level lies in the band, and its size is rough", "VASP supplied the band edges' small steps from the k-mesh to the true extrema, and the spin–orbit shift"], "electron_barrier_eV": 0.52, "hole_barrier_eV": 1.73, "hse06_band_gap_eV": 2.26, "interface_energy_J_per_m2": 1.46, "interface_energy_with_no_reservoir_J_per_m2": 1.58, "values_are": "means over the cells", "cells_without_a_result": 0, "barrier_standard_error_eV": 0.15, "barrier_standard_error_is": "from these cells' scatter", "chemical_potentials_against_the_elements_eV": {"Al": -0.75, "P": -0.75, "Re": 0.0}, "cells": [{"contact_face": "(10-11)", "contact_strains_percent": [3.2, -2.0], "area_angstrom2": 84.7, "formula": "Al56P57Re84", "electron_barrier_eV": 0.67, "hole_barrier_eV": 1.58, "interface_energy_J_per_m2": 1.42, "k_mesh": [4, 2, 1], "largest_force_eV_per_angstrom": 0.03, "relaxation_settled": true, "thickest_mixed_layer_angstrom": 0.0, "contact_atoms": 84, "contact_atoms_over_3.6_angstrom_from_the_semiconductors": 56, "structure_from_the_learned_potential": {"lattice_angstrom": [[3.869, 5.472, 0.0], [-11.608, 5.472, 0.0], [-2.995, -1.947, 41.739]], "species": ["Re", "Re", "Re", "Re", "Re", "Re", "Re", "Re", "Re", "Re", "Re", "Re", "Re", "Re", "Re", "Re", "Re", "Re", "Re", "Re", "Re", "Re", "Re", "Re", "P", "P", "Al", "Al", "Al", "P", "P", "Al", "Al", "P", "Al", "Al", "Al", "P", "P", "P", "P", "P", "P", "Al", "P", "Al", "Al", "Al", "Al", "Al", "Al", "Al", "P", "P", "P", "P", "Al", "P", "Al", "P", "Al", "P", "Al", "P", "Al", "P", "Al", "P", "Al", "P", "Al", "P", "Al", "P", "Al", "P", "Al", "P", "Al", "P", "Al", "P", "Al", "P", "Al", "P", "Al", "P", "Al", "P", "Al", "P", "Al", "P", "Al", "P", "Al", "P", "Al", "P", "Al", "P", "Al", "P", "Al", "P", "Al", "P", "Al", "P", "Al", "P", "P", "P", "P", "Al", "Al", "Al", "P", "Al", "Al", "P", "P", "Al", "P", "P", "Al", "Al", "Al", "Al", "P", "P", "Al", "Al", "P", "P", "P", "Re", "Re", "Re", "Re", "Re", "Re", "Re", "Re", "Re", "Re", "Re", "Re", "Re", "Re", "Re", "Re", "Re", "Re", "Re", "Re", "Re", "Re", "Re", "Re", "Re", "Re", "Re", "Re", "Re", "Re", "Re", "Re", "Re", "Re", "Re", "Re", "Re", "Re", "Re", "Re", "Re", "Re", "Re", "Re", "Re", "Re", "Re", "Re", "Re", "Re", "Re", "Re", "Re", "Re", "Re", "Re", "Re", "Re", "Re", "Re"], "cartesian_positions_angstrom": [[-2.26, 8.213, -17.866], [-6.792, 5.54, -17.819], [-1.006, 2.735, -17.795], [-1.672, 5.491, -17.828], [3.498, 5.492, -17.775], [-7.43, 8.27, -17.708], [-4.247, 4.746, -17.562], [-4.893, 7.504, -17.496], [-9.393, 4.809, -17.429], [-10.008, 7.485, -17.421], [0.924, 4.714, -17.412], [-3.571, 1.987, -17.404], [-7.475, 3.877, -15.903], [-2.458, 3.832, -15.794], [-3.131, 6.617, -15.712], [-8.852, 9.301, -15.636], [-1.76, 1.056, -15.634], [-8.065, 6.642, -15.523], [-0.623, 5.792, -15.503], [-10.744, 5.859, -15.42], [-5.091, 3.086, -15.429], [0.089, 3.086, -15.389], [-5.576, 5.662, -15.409], [-6.146, 8.545, -15.354], [-9.75, 7.602, -14.021], [-1.714, 2.601, -13.885], [-8.71, 4.77, -13.834], [0.999, 4.916, -13.784], [-3.701, 4.884, -13.788], [-1.766, 6.975, -13.729], [-6.424, 6.948, -13.631], [-7.612, 9.907, -13.535], [-1.937, 8.219, -11.711], [-7.872, 3.99, -11.717], [-9.707, 8.136, -11.612], [-1.811, 3.025, -11.592], [-5.891, 8.001, -11.529], [0.205, 4.296, -11.572], [-3.879, 4.177, -11.559], [-7.756, 9.415, -11.322], [-1.853, 1.511, -9.735], [-1.921, 6.894, -9.722], [-9.674, 6.763, -9.694], [-7.789, 5.338, -9.721], [-5.851, 6.704, -9.603], [0.088, 5.622, -9.654], [-3.84, 5.502, -9.62], [-7.763, 10.974, -9.573], [-9.676, 8.2, -7.762], [-5.84, 8.162, -7.72], [-1.924, 8.216, -7.746], [-1.883, 2.803, -7.739], [0.048, 4.172, -7.763], [-7.769, 4.047, -7.746], [-3.848, 4.108, -7.722], [-7.752, 9.564, -7.693], [-7.755, 5.451, -5.815], [-5.817, 6.814, -5.791], [-3.862, 5.477, -5.789], [-1.925, 6.843, -5.816], [-0.002, 0.007, -5.778], [-9.676, 6.839, -5.823], [0.022, 5.491, -5.793], [-1.915, 1.394, -5.826], [-5.804, 8.208, -3.869], [-7.738, 4.104, -3.869], [-5.804, 2.736, -3.869], [-3.869, 4.104, -3.869], [1.935, 2.736, -3.869], [-7.738, 9.576, -3.869], [-1.935, 2.736, -3.869], [0.0, 4.104, -3.869], [-7.738, 5.472, -1.935], [-5.804, 6.84, -1.935], [-3.869, 5.472, -1.935], [-1.935, 6.84, -1.935], [0.0, 0.0, -1.935], [-9.673, 6.84, -1.935], [0.0, 5.472, -1.935], [-1.935, 1.368, -1.935], [-5.804, 8.208, 0.0], [-7.738, 4.104, 0.0], [-5.804, 2.736, 0.0], [-3.869, 4.104, 0.0], [1.935, 2.736, 0.0], [-7.738, 9.576, 0.0], [-1.935, 2.736, 0.0], [0.0, 4.104, 0.0], [-7.738, 5.472, 1.935], [-5.804, 6.84, 1.935], [-3.869, 5.472, 1.935], [-1.935, 6.84, 1.935], [0.0, 0.0, 1.935], [-9.673, 6.84, 1.935], [0.0, 5.472, 1.935], [-1.935, 1.368, 1.935], [-5.804, 8.208, 3.869], [-7.738, 4.104, 3.869], [-5.804, 2.736, 3.869], [-3.869, 4.104, 3.869], [1.935, 2.736, 3.869], [-7.738, 9.576, 3.869], [-1.935, 2.736, 3.869], [0.0, 4.104, 3.869], [-7.75, 5.468, 5.791], [-5.823, 6.835, 5.804], [-3.86, 5.494, 5.788], [-1.905, 6.828, 5.794], [-0.003, -0.005, 5.83], [-9.673, 6.842, 5.789], [-0.007, 5.418, 5.835], [-1.956, 1.331, 5.782], [-7.755, 4.018, 7.677], [-3.828, 4.15, 7.749], [-0.024, 3.996, 7.793], [-1.883, 8.266, 7.657], [-5.895, 8.241, 7.702], [-9.621, 8.209, 7.706], [-7.762, 9.666, 7.858], [-1.972, 2.667, 7.707], [-3.855, 5.688, 9.551], [-9.517, 6.731, 9.543], [-5.905, 6.833, 9.582], [-7.646, 5.252, 9.649], [-1.878, 6.958, 9.587], [-2.045, 1.24, 9.61], [-0.149, 5.373, 9.709], [-7.679, 11.026, 9.913], [-9.258, 7.892, 11.525], [-2.612, 2.379, 11.56], [-3.767, 5.2, 11.809], [-7.482, 4.2, 11.835], [-1.518, 7.491, 11.854], [-6.347, 7.252, 11.864], [-0.534, 4.77, 12.085], [-7.158, 10.019, 12.107], [0.021, 1.87, 12.222], [-5.339, 9.117, 13.393], [-4.069, 3.619, 13.451], [1.093, 3.679, 13.448], [0.457, 6.411, 13.538], [-9.861, 6.311, 13.564], [-4.692, 6.449, 13.601], [-2.202, 5.641, 13.635], [-7.984, 8.346, 13.679], [2.948, 5.633, 13.726], [-7.324, 5.629, 13.73], [-1.489, 2.956, 13.747], [-2.842, 8.389, 13.787], [0.327, 1.989, 15.498], [-5.508, 4.699, 15.466], [-6.81, 10.19, 15.503], [-6.166, 7.512, 15.506], [-0.996, 7.438, 15.501], [-0.337, 4.736, 15.506], [-2.916, 3.994, 15.843], [2.247, 3.982, 15.852], [-8.083, 3.995, 15.863], [-8.708, 6.727, 15.881], [-3.554, 6.725, 15.894], [-2.234, 1.276, 15.884], [-2.374, 8.543, 17.617], [-6.876, 5.795, 17.622], [-7.536, 8.539, 17.624], [3.432, 5.795, 17.63], [-1.088, 3.074, 17.619], [-1.71, 5.794, 17.63], [-4.969, 7.799, 17.97], [-9.478, 5.065, 17.963], [1.474, 2.326, 17.964], [0.849, 5.055, 17.971], [-3.672, 2.322, 17.96], [-4.31, 5.052, 17.959], [-7.644, 4.142, 19.708], [-8.289, 6.882, 19.725], [2.675, 4.143, 19.739], [-1.841, 1.404, 19.734], [-2.479, 4.13, 19.722], [-3.125, 6.866, 19.711], [-6.37, 8.889, 20.065], [-10.884, 6.149, 20.072], [0.09, 3.395, 20.082], [-0.555, 6.122, 20.07], [-5.066, 3.393, 20.068], [-5.72, 6.134, 20.058], [-9.055, 5.227, 21.814], [-9.686, 7.961, 21.856], [1.268, 5.208, 21.845], [-3.231, 2.463, 21.826], [-3.879, 5.204, 21.809], [-4.537, 7.945, 21.784], [-7.768, 9.966, 22.185], [-0.662, 1.729, 22.205], [-1.32, 4.455, 22.186], [-1.952, 7.183, 22.162], [-6.493, 4.48, 22.134], [-7.118, 7.228, 22.159]]}, "structure_relaxed_in_r2scan": {"lattice_angstrom": [[3.869, 5.472, 0.0], [-11.608, 5.472, 0.0], [-2.907, -2.003, 41.745]], "species": ["Re", "Re", "Re", "Re", "Re", "Re", "Re", "Re", "Re", "Re", "Re", "Re", "Re", "Re", "Re", "Re", "Re", "Re", "Re", "Re", "Re", "Re", "Re", "Re", "P", "P", "Al", "Al", "Al", "P", "P", "Al", "Al", "P", "Al", "Al", "Al", "P", "P", "P", "P", "P", "P", "Al", "P", "Al", "Al", "Al", "Al", "Al", "Al", "Al", "P", "P", "P", "P", "Al", "P", "Al", "P", "Al", "P", "Al", "P", "Al", "P", "Al", "P", "Al", "P", "Al", "P", "Al", "P", "Al", "P", "Al", "P", "Al", "P", "Al", "P", "Al", "P", "Al", "P", "Al", "P", "Al", "P", "Al", "P", "Al", "P", "Al", "P", "Al", "P", "Al", "P", "Al", "P", "Al", "P", "Al", "P", "Al", "P", "Al", "P", "Al", "P", "P", "P", "P", "Al", "Al", "Al", "P", "Al", "Al", "P", "P", "Al", "P", "P", "Al", "Al", "Al", "Al", "P", "P", "Al", "Al", "P", "P", "P", "Re", "Re", "Re", "Re", "Re", "Re", "Re", "Re", "Re", "Re", "Re", "Re", "Re", "Re", "Re", "Re", "Re", "Re", "Re", "Re", "Re", "Re", "Re", "Re", "Re", "Re", "Re", "Re", "Re", "Re", "Re", "Re", "Re", "Re", "Re", "Re", "Re", "Re", "Re", "Re", "Re", "Re", "Re", "Re", "Re", "Re", "Re", "Re", "Re", "Re", "Re", "Re", "Re", "Re", "Re", "Re", "Re", "Re", "Re", "Re"], "cartesian_positions_angstrom": [[-2.238, 8.239, -17.888], [-6.772, 5.569, -17.814], [-0.989, 2.768, -17.778], [-1.685, 5.519, -17.794], [3.508, 5.525, -17.79], [-7.432, 8.28, -17.703], [-4.254, 4.733, -17.619], [-4.9, 7.499, -17.526], [-9.396, 4.79, -17.505], [-10.015, 7.494, -17.462], [0.895, 4.718, -17.482], [-3.602, 1.961, -17.422], [-7.484, 3.868, -15.954], [-2.527, 3.806, -15.811], [-3.185, 6.621, -15.736], [-8.869, 9.317, -15.677], [-1.772, 1.041, -15.655], [-8.047, 6.643, -15.562], [-0.654, 5.76, -15.474], [-10.722, 5.832, -15.465], [-5.153, 3.108, -15.427], [0.059, 3.086, -15.434], [-5.583, 5.655, -15.408], [-6.18, 8.598, -15.382], [-9.76, 7.612, -14.072], [-1.691, 2.595, -13.912], [-8.684, 4.78, -13.849], [1.027, 4.921, -13.797], [-3.689, 4.848, -13.774], [-1.776, 6.962, -13.737], [-6.458, 6.986, -13.664], [-7.705, 10.048, -13.532], [-1.947, 8.215, -11.717], [-7.874, 3.991, -11.722], [-9.709, 8.129, -11.646], [-1.814, 3.006, -11.592], [-5.902, 8.029, -11.555], [0.196, 4.279, -11.604], [-3.883, 4.157, -11.55], [-7.775, 9.424, -11.341], [-1.858, 1.496, -9.731], [-1.918, 6.882, -9.725], [-9.676, 6.77, -9.71], [-7.794, 5.343, -9.738], [-5.856, 6.715, -9.625], [0.087, 5.597, -9.68], [-3.845, 5.505, -9.633], [-7.761, 10.968, -9.589], [-9.678, 8.195, -7.779], [-5.837, 8.163, -7.738], [-1.924, 8.208, -7.759], [-1.89, 2.795, -7.749], [0.044, 4.166, -7.769], [-7.764, 4.05, -7.755], [-3.853, 4.108, -7.728], [-7.751, 9.562, -7.702], [-7.754, 5.45, -5.826], [-5.815, 6.819, -5.794], [-3.862, 5.475, -5.8], [-1.925, 6.844, -5.812], [-0.002, 0.003, -5.79], [-9.676, 6.841, -5.821], [0.021, 5.486, -5.804], [-1.916, 1.394, -5.821], [-5.804, 8.208, -3.869], [-7.738, 4.104, -3.869], [-5.804, 2.736, -3.869], [-3.869, 4.104, -3.869], [1.935, 2.736, -3.869], [-7.738, 9.576, -3.869], [-1.935, 2.736, -3.869], [0.0, 4.104, -3.869], [-7.738, 5.472, -1.935], [-5.804, 6.84, -1.935], [-3.869, 5.472, -1.935], [-1.935, 6.84, -1.935], [0.0, 0.0, -1.935], [-9.673, 6.84, -1.935], [0.0, 5.472, -1.935], [-1.935, 1.368, -1.935], [-5.804, 8.208, 0.0], [-7.738, 4.104, 0.0], [-5.804, 2.736, 0.0], [-3.869, 4.104, 0.0], [1.935, 2.736, 0.0], [-7.738, 9.576, 0.0], [-1.935, 2.736, 0.0], [0.0, 4.104, 0.0], [-7.738, 5.472, 1.935], [-5.804, 6.84, 1.935], [-3.869, 5.472, 1.935], [-1.935, 6.84, 1.935], [0.0, 0.0, 1.935], [-9.673, 6.84, 1.935], [0.0, 5.472, 1.935], [-1.935, 1.368, 1.935], [-5.804, 8.208, 3.869], [-7.738, 4.104, 3.869], [-5.804, 2.736, 3.869], [-3.869, 4.104, 3.869], [1.935, 2.736, 3.869], [-7.738, 9.576, 3.869], [-1.935, 2.736, 3.869], [0.0, 4.104, 3.869], [-7.754, 5.472, 5.8], [-5.827, 6.845, 5.804], [-3.866, 5.502, 5.791], [-1.906, 6.832, 5.794], [-0.004, -0.003, 5.848], [-9.674, 6.851, 5.797], [-0.006, 5.417, 5.848], [-1.957, 1.335, 5.78], [-7.766, 4.022, 7.681], [-3.834, 4.157, 7.738], [-0.02, 3.997, 7.8], [-1.89, 8.274, 7.663], [-5.912, 8.249, 7.712], [-9.605, 8.22, 7.723], [-7.761, 9.698, 7.886], [-1.974, 2.676, 7.707], [-3.856, 5.702, 9.536], [-9.498, 6.751, 9.562], [-5.915, 6.835, 9.586], [-7.653, 5.249, 9.667], [-1.879, 6.955, 9.581], [-2.067, 1.262, 9.6], [-0.144, 5.373, 9.732], [-7.687, 11.116, 9.96], [-9.287, 8.055, 11.485], [-2.615, 2.443, 11.541], [-3.731, 5.129, 11.797], [-7.467, 4.176, 11.868], [-1.569, 7.512, 11.856], [-6.385, 7.338, 11.842], [-0.595, 4.736, 12.096], [-7.146, 10.039, 12.134], [0.037, 1.864, 12.216], [-5.321, 9.14, 13.432], [-4.064, 3.615, 13.494], [1.106, 3.692, 13.467], [0.484, 6.402, 13.494], [-9.795, 6.351, 13.556], [-4.675, 6.48, 13.523], [-2.229, 5.636, 13.666], [-7.98, 8.371, 13.725], [2.942, 5.648, 13.738], [-7.288, 5.651, 13.736], [-1.479, 2.933, 13.736], [-2.803, 8.42, 13.832], [0.337, 2.008, 15.507], [-5.496, 4.75, 15.5], [-6.793, 10.216, 15.526], [-6.132, 7.517, 15.548], [-0.965, 7.446, 15.545], [-0.313, 4.738, 15.516], [-2.929, 3.993, 15.796], [2.251, 3.956, 15.838], [-8.105, 3.964, 15.844], [-8.718, 6.716, 15.872], [-3.575, 6.696, 15.836], [-2.271, 1.27, 15.858], [-2.334, 8.548, 17.618], [-6.835, 5.822, 17.63], [-7.507, 8.556, 17.645], [3.454, 5.818, 17.63], [-1.047, 3.091, 17.629], [-1.675, 5.814, 17.627], [-4.962, 7.767, 17.954], [-9.482, 5.036, 17.946], [1.466, 2.299, 17.953], [0.847, 5.027, 17.951], [-3.666, 2.289, 17.952], [-4.305, 5.027, 17.958], [-7.579, 4.145, 19.7], [-8.227, 6.879, 19.728], [2.722, 4.144, 19.728], [-1.788, 1.404, 19.744], [-2.43, 4.131, 19.721], [-3.054, 6.864, 19.708], [-6.35, 8.843, 20.047], [-10.862, 6.103, 20.049], [0.107, 3.352, 20.072], [-0.526, 6.066, 20.056], [-5.042, 3.346, 20.05], [-5.687, 6.085, 20.048], [-8.969, 5.207, 21.809], [-9.618, 7.947, 21.843], [1.355, 5.193, 21.848], [-3.164, 2.445, 21.842], [-3.801, 5.181, 21.8], [-4.461, 7.934, 21.765], [-7.714, 9.903, 22.158], [-0.618, 1.665, 22.176], [-1.286, 4.392, 22.178], [-1.916, 7.117, 22.137], [-6.442, 4.424, 22.117], [-7.074, 7.167, 22.144]]}}, {"contact_face": "(0001)", "contact_strains_percent": [1.2, -0.8], "area_angstrom2": 105.9, "formula": "Al75P78Re96", "electron_barrier_eV": 0.37, "hole_barrier_eV": 1.88, "interface_energy_J_per_m2": 1.51, "k_mesh": [6, 2, 1], "largest_force_eV_per_angstrom": 0.077, "relaxation_settled": true, "thickest_mixed_layer_angstrom": 0.0, "contact_atoms": 96, "contact_atoms_over_3.6_angstrom_from_the_semiconductors": 64, "structure_from_the_learned_potential": {"lattice_angstrom": [[0.0, 5.472, 0.0], [-19.346, 0.0, 0.0], [-0.625, -0.825, 42.528]], "species": ["Re", "Re", "Re", "Re", "Re", "Re", "Re", "Re", "Re", "Re", "Re", "Re", "Re", "Re", "Re", "Re", "Re", "Re", "Re", "Re", "Re", "Re", "Re", "Re", "Re", "Re", "Re", "Re", "Re", "Re", "Re", "Re", "P", "P", "P", "P", "P", "P", "Al", "Al", "Al", "Al", "Al", "Al", "Al", "Al", "Al", "P", "P", "P", "Al", "P", "P", "P", "P", "P", "P", "P", "Al", "Al", "Al", "Al", "Al", "Al", "Al", "Al", "Al", "Al", "P", "P", "P", "P", "P", "Al", "P", "Al", "P", "Al", "P", "Al", "P", "Al", "P", "Al", "P", "Al", "P", "Al", "P", "Al", "P", "Al", "P", "Al", "P", "Al", "P", "Al", "P", "Al", "P", "Al", "P", "Al", "P", "Al", "P", "Al", "P", "Al", "P", "Al", "P", "Al", "P", "Al", "P", "Al", "P", "Al", "P", "Al", "P", "Al", "P", "Al", "P", "Al", "P", "Al", "P", "Al", "P", "Al", "P", "Al", "P", "Al", "P", "Al", "P", "Al", "P", "P", "P", "P", "P", "P", "Al", "Al", "Al", "Al", "Al", "Al", "Al", "Al", "Al", "Al", "P", "P", "P", "P", "P", "P", "P", "P", "P", "Al", "Al", "Al", "P", "Al", "Al", "Al", "Al", "Al", "Al", "Al", "P", "P", "P", "P", "P", "P", "P", "Re", "Re", "Re", "Re", "Re", "Re", "Re", "Re", "Re", "Re", "Re", "Re", "Re", "Re", "Re", "Re", "Re", "Re", "Re", "Re", "Re", "Re", "Re", "Re", "Re", "Re", "Re", "Re", "Re", "Re", "Re", "Re", "Re", "Re", "Re", "Re", "Re", "Re", "Re", "Re", "Re", "Re", "Re", "Re", "Re", "Re", "Re", "Re", "Re", "Re", "Re", "Re", "Re", "Re", "Re", "Re", "Re", "Re", "Re", "Re", "Re", "Re", "Re", "Re"], "cartesian_positions_angstrom": [[-9.804, 5.167, -17.972], [-17.017, 3.858, -17.946], [-2.496, 3.778, -17.915], [-12.19, 3.866, -17.928], [-0.044, 5.179, -17.906], [-14.614, 2.47, -17.909], [-4.96, 5.133, -17.862], [-0.082, 2.465, -17.88], [-7.34, 1.079, -17.844], [-2.504, 1.093, -17.865], [-7.352, 3.752, -17.848], [-9.775, 2.443, -17.871], [-16.999, 1.115, -17.854], [-12.205, 1.09, -17.874], [-14.591, 5.264, -17.854], [-4.926, 2.378, -17.774], [-8.299, 5.15, -15.894], [-15.445, 3.871, -15.855], [-3.3, 5.193, -15.825], [-13.014, 2.499, -15.826], [-0.886, 1.059, -15.802], [-17.838, 2.559, -15.779], [-10.591, 1.03, -15.77], [-5.786, 3.7, -15.693], [-0.901, 3.817, -15.679], [-10.618, 3.788, -15.653], [-17.777, 5.219, -15.645], [-13.067, 5.209, -15.617], [-3.239, 2.4, -15.538], [-5.735, 0.961, -15.513], [-8.18, 2.416, -15.483], [-15.403, 1.248, -15.526], [-1.447, 2.317, -13.877], [-9.949, 2.3, -13.868], [-3.995, 0.985, -13.819], [-17.215, 1.327, -13.807], [-6.523, 2.303, -13.764], [-13.571, 1.404, -13.772], [-7.044, 4.865, -13.722], [-4.128, 4.05, -13.712], [-0.048, 5.183, -13.648], [-15.208, 5.051, -13.629], [-11.426, 5.166, -13.629], [-17.409, 2.641, -11.743], [-13.474, 2.662, -11.671], [-9.686, 2.887, -11.601], [-1.839, 2.737, -11.569], [-15.444, 3.983, -11.611], [-7.747, 4.264, -11.537], [-19.267, 4.14, -11.542], [-5.946, 2.718, -11.462], [-11.641, 4.187, -11.514], [-3.895, 3.875, -11.432], [-17.366, 1.376, -9.732], [-9.692, 1.44, -9.707], [-1.878, 1.296, -9.708], [-13.55, 1.38, -9.695], [-5.823, 1.311, -9.617], [-3.858, 5.465, -9.681], [-15.46, 5.449, -9.691], [-19.264, 5.462, -9.607], [-11.616, 5.534, -9.598], [-7.788, 5.533, -9.578], [-1.923, 2.711, -7.762], [-17.382, 2.725, -7.753], [-13.55, 2.755, -7.741], [-5.794, 2.75, -7.717], [-9.689, 2.757, -7.722], [-3.848, 4.1, -7.746], [-15.473, 4.119, -7.744], [-7.75, 4.098, -7.717], [-11.614, 4.123, -7.717], [-19.323, 4.069, -7.722], [-11.614, 0.012, -5.779], [-13.544, 1.378, -5.819], [-7.738, 0.006, -5.785], [-9.675, 1.367, -5.813], [-3.859, -0.004, -5.798], [-5.796, 1.365, -5.807], [0.006, -0.007, -5.795], [-1.927, 1.362, -5.82], [-15.474, 0.006, -5.792], [-17.406, 1.364, -5.821], [-9.673, 2.736, -3.869], [-11.608, 4.104, -3.869], [-5.804, 2.736, -3.869], [-7.738, 4.104, -3.869], [-1.935, 2.736, -3.869], [-3.869, 4.104, -3.869], [-17.412, 2.736, -3.869], [0.0, 4.104, -3.869], [-13.542, 2.736, -3.869], [-15.477, 4.104, -3.869], [-7.738, 0.0, -1.935], [-9.673, 1.368, -1.935], [-3.869, 0.0, -1.935], [-5.804, 1.368, -1.935], [0.0, 0.0, -1.935], [-1.935, 1.368, -1.935], [-15.477, 0.0, -1.935], [-17.412, 1.368, -1.935], [-11.608, 0.0, -1.935], [-13.542, 1.368, -1.935], [-5.804, 2.736, 0.0], [-7.738, 4.104, 0.0], [-1.935, 2.736, 0.0], [-3.869, 4.104, 0.0], [-17.412, 2.736, 0.0], [0.0, 4.104, 0.0], [-13.542, 2.736, 0.0], [-15.477, 4.104, 0.0], [-9.673, 2.736, 0.0], [-11.608, 4.104, 0.0], [-3.869, 0.0, 1.935], [-5.804, 1.368, 1.935], [0.0, 0.0, 1.935], [-1.935, 1.368, 1.935], [-15.477, 0.0, 1.935], [-17.412, 1.368, 1.935], [-11.608, 0.0, 1.935], [-13.542, 1.368, 1.935], [-7.738, 0.0, 1.935], [-9.673, 1.368, 1.935], [-1.935, 2.736, 3.869], [-3.869, 4.104, 3.869], [-17.412, 2.736, 3.869], [0.0, 4.104, 3.869], [-13.542, 2.736, 3.869], [-15.477, 4.104, 3.869], [-9.673, 2.736, 3.869], [-11.608, 4.104, 3.869], [-5.804, 2.736, 3.869], [-7.738, 4.104, 3.869], [-0.017, 0.005, 5.787], [-1.945, 1.381, 5.842], [-15.479, -0.007, 5.789], [-17.417, 1.353, 5.801], [-11.611, -0.003, 5.783], [-13.546, 1.349, 5.798], [-7.73, 0.004, 5.787], [-9.674, 1.356, 5.801], [-3.872, -0.002, 5.806], [-5.797, 1.377, 5.837], [-7.747, 4.092, 7.713], [-11.635, 4.072, 7.701], [-15.464, 4.066, 7.712], [-19.345, 4.1, 7.723], [-3.876, 4.135, 7.784], [-17.405, 2.735, 7.705], [-9.693, 2.735, 7.711], [-13.546, 2.691, 7.728], [-5.808, 2.745, 7.779], [-1.944, 2.749, 7.786], [-7.808, 5.499, 9.591], [-19.298, 5.516, 9.598], [-11.651, 5.405, 9.626], [-15.455, 5.404, 9.634], [-3.897, 5.573, 9.676], [-9.752, 1.311, 9.616], [-17.341, 1.33, 9.625], [-13.563, 1.312, 9.684], [-5.875, 1.4, 9.771], [-1.9, 1.388, 9.777], [-19.159, 4.079, 11.449], [-7.946, 4.157, 11.482], [-3.9, 4.113, 11.517], [-11.631, 3.947, 11.504], [-17.297, 2.666, 11.536], [-9.657, 2.582, 11.567], [-1.864, 2.902, 11.623], [-15.416, 4.09, 11.62], [-5.952, 2.915, 11.621], [-13.543, 2.608, 11.652], [-18.819, 4.845, 13.6], [-8.917, 4.668, 13.596], [-15.855, 5.186, 13.664], [-3.974, 4.698, 13.744], [-11.761, 4.651, 13.72], [-17.118, 1.79, 13.78], [-13.426, 1.625, 13.822], [-9.204, 1.69, 13.829], [-6.245, 0.289, 13.922], [-1.72, 0.324, 13.937], [-6.223, 2.856, 13.991], [-1.747, 2.872, 14.016], [-15.248, 1.628, 15.434], [-8.042, 3.006, 15.514], [-7.956, 0.281, 15.664], [-17.622, 0.237, 15.671], [-12.798, 3.02, 15.659], [-0.749, 4.322, 15.715], [-5.521, 4.325, 15.764], [-12.828, 0.276, 15.747], [-0.725, 1.595, 15.774], [-17.63, 3.001, 15.753], [-5.484, 1.586, 15.821], [-10.375, 4.347, 15.804], [-3.184, 2.974, 15.872], [-10.479, 1.62, 15.819], [-3.117, 0.266, 15.936], [-15.141, 4.304, 15.892], [-8.788, 1.652, 17.847], [-16.035, 0.297, 17.848], [-18.436, 1.627, 17.867], [-13.643, 1.649, 17.87], [-1.516, 2.986, 17.93], [-6.408, 2.984, 17.912], [-8.761, 4.365, 17.886], [-6.398, 0.242, 17.925], [-16.054, 2.966, 17.884], [-1.495, 0.251, 17.964], [-18.453, 4.375, 17.923], [-11.224, 3.008, 17.938], [-11.214, 0.244, 17.936], [-3.969, 4.355, 18.014], [-13.598, 4.374, 17.96], [-3.946, 1.623, 18.039], [-10.379, 4.363, 20.184], [-10.376, 1.625, 20.135], [-7.988, 2.988, 20.184], [-5.582, 4.343, 20.206], [-7.991, 0.255, 20.164], [-5.589, 1.616, 20.175], [-3.128, 2.991, 20.233], [-0.713, 4.358, 20.199], [-3.127, 0.246, 20.226], [-0.705, 1.628, 20.178], [-17.64, 2.996, 20.156], [-15.249, 4.375, 20.097], [-17.634, 0.275, 20.148], [-15.223, 1.635, 20.17], [-12.817, 2.991, 20.171], [-12.819, 0.283, 20.153], [-8.769, 4.354, 22.436], [-8.795, 1.609, 22.403], [-6.371, 2.959, 22.446], [-3.964, 4.349, 22.44], [-6.375, 0.245, 22.422], [-3.98, 1.61, 22.395], [-1.524, 2.993, 22.398], [-18.441, 4.386, 22.359], [-1.528, 0.258, 22.415], [-18.447, 1.63, 22.408], [-16.022, 3.027, 22.391], [-13.64, 4.384, 22.351], [-16.039, 0.272, 22.365], [-13.627, 1.641, 22.415], [-11.208, 2.98, 22.361], [-11.218, 0.27, 22.386]]}, "structure_relaxed_in_r2scan": {"lattice_angstrom": [[0.0, 5.472, 0.0], [-19.346, 0.0, 0.0], [-0.655, -0.772, 42.586]], "species": ["Re", "Re", "Re", "Re", "Re", "Re", "Re", "Re", "Re", "Re", "Re", "Re", "Re", "Re", "Re", "Re", "Re", "Re", "Re", "Re", "Re", "Re", "Re", "Re", "Re", "Re", "Re", "Re", "Re", "Re", "Re", "Re", "P", "P", "P", "P", "P", "P", "Al", "Al", "Al", "Al", "Al", "Al", "Al", "Al", "Al", "P", "P", "P", "Al", "P", "P", "P", "P", "P", "P", "P", "Al", "Al", "Al", "Al", "Al", "Al", "Al", "Al", "Al", "Al", "P", "P", "P", "P", "P", "Al", "P", "Al", "P", "Al", "P", "Al", "P", "Al", "P", "Al", "P", "Al", "P", "Al", "P", "Al", "P", "Al", "P", "Al", "P", "Al", "P", "Al", "P", "Al", "P", "Al", "P", "Al", "P", "Al", "P", "Al", "P", "Al", "P", "Al", "P", "Al", "P", "Al", "P", "Al", "P", "Al", "P", "Al", "P", "Al", "P", "Al", "P", "Al", "P", "Al", "P", "Al", "P", "Al", "P", "Al", "P", "Al", "P", "Al", "P", "Al", "P", "P", "P", "P", "P", "P", "Al", "Al", "Al", "Al", "Al", "Al", "Al", "Al", "Al", "Al", "P", "P", "P", "P", "P", "P", "P", "P", "P", "Al", "Al", "Al", "P", "Al", "Al", "Al", "Al", "Al", "Al", "Al", "P", "P", "P", "P", "P", "P", "P", "Re", "Re", "Re", "Re", "Re", "Re", "Re", "Re", "Re", "Re", "Re", "Re", "Re", "Re", "Re", "Re", "Re", "Re", "Re", "Re", "Re", "Re", "Re", "Re", "Re", "Re", "Re", "Re", "Re", "Re", "Re", "Re", "Re", "Re", "Re", "Re", "Re", "Re", "Re", "Re", "Re", "Re", "Re", "Re", "Re", "Re", "Re", "Re", "Re", "Re", "Re", "Re", "Re", "Re", "Re", "Re", "Re", "Re", "Re", "Re", "Re", "Re", "Re", "Re"], "cartesian_positions_angstrom": [[-9.74, 5.211, -17.995], [-16.952, 3.86, -17.919], [-2.457, 3.784, -17.921], [-12.146, 3.86, -17.934], [0.004, 5.196, -17.884], [-14.557, 2.449, -17.874], [-4.907, 5.183, -17.886], [-0.021, 2.453, -17.914], [-7.274, 1.102, -17.818], [-2.439, 1.09, -17.862], [-7.33, 3.779, -17.876], [-9.724, 2.465, -17.855], [-16.967, 1.116, -17.811], [-12.153, 1.109, -17.85], [-14.577, 5.237, -17.822], [-4.86, 2.408, -17.821], [-8.244, 5.211, -15.892], [-15.419, 3.829, -15.813], [-3.304, 5.208, -15.863], [-13.03, 2.56, -15.743], [-0.846, 1.082, -15.798], [-17.799, 2.562, -15.774], [-10.564, 1.042, -15.764], [-5.745, 3.682, -15.799], [-0.898, 3.807, -15.792], [-10.605, 3.805, -15.738], [-17.777, 5.22, -15.671], [-13.038, 5.229, -15.723], [-3.25, 2.425, -15.55], [-5.739, 0.903, -15.452], [-8.148, 2.502, -15.48], [-15.37, 1.204, -15.558], [-1.458, 2.409, -13.918], [-9.946, 2.365, -13.907], [-3.942, 1.0, -13.791], [-17.261, 1.341, -13.783], [-6.539, 2.273, -13.759], [-13.591, 1.264, -13.783], [-7.043, 4.775, -13.727], [-4.101, 4.058, -13.721], [-0.132, 5.101, -13.693], [-15.568, 5.102, -13.596], [-11.437, 5.119, -13.689], [-17.434, 2.65, -11.728], [-13.497, 2.642, -11.759], [-9.702, 2.9, -11.611], [-1.862, 2.735, -11.585], [-15.463, 3.961, -11.604], [-7.75, 4.252, -11.53], [-19.298, 4.141, -11.547], [-5.951, 2.707, -11.478], [-11.67, 4.174, -11.55], [-3.916, 3.874, -11.426], [-17.387, 1.363, -9.721], [-9.712, 1.431, -9.718], [-1.897, 1.307, -9.705], [-13.568, 1.388, -9.728], [-5.83, 1.32, -9.611], [-3.872, 5.469, -9.696], [-15.469, 5.444, -9.716], [-19.288, 5.461, -9.62], [-11.645, 5.524, -9.641], [-7.794, 5.539, -9.594], [-1.936, 2.714, -7.77], [-17.39, 2.721, -7.764], [-13.559, 2.746, -7.772], [-5.804, 2.757, -7.727], [-9.704, 2.752, -7.745], [-3.859, 4.107, -7.747], [-15.481, 4.118, -7.752], [-7.764, 4.101, -7.721], [-11.628, 4.124, -7.734], [-19.334, 4.069, -7.722], [-11.621, 0.007, -5.797], [-13.549, 1.382, -5.821], [-7.747, 0.007, -5.797], [-9.685, 1.372, -5.812], [-3.864, -0.002, -5.807], [-5.804, 1.369, -5.803], [0.003, -0.008, -5.806], [-1.931, 1.366, -5.814], [-15.476, 0.002, -5.807], [-17.409, 1.366, -5.814], [-9.673, 2.736, -3.869], [-11.608, 4.104, -3.869], [-5.804, 2.736, -3.869], [-7.738, 4.104, -3.869], [-1.935, 2.736, -3.869], [-3.869, 4.104, -3.869], [-17.412, 2.736, -3.869], [0.0, 4.104, -3.869], [-13.542, 2.736, -3.869], [-15.477, 4.104, -3.869], [-7.738, 0.0, -1.935], [-9.673, 1.368, -1.935], [-3.869, 0.0, -1.935], [-5.804, 1.368, -1.935], [0.0, 0.0, -1.935], [-1.935, 1.368, -1.935], [-15.477, 0.0, -1.935], [-17.412, 1.368, -1.935], [-11.608, 0.0, -1.935], [-13.542, 1.368, -1.935], [-5.804, 2.736, 0.0], [-7.738, 4.104, 0.0], [-1.935, 2.736, 0.0], [-3.869, 4.104, 0.0], [-17.412, 2.736, 0.0], [0.0, 4.104, 0.0], [-13.542, 2.736, 0.0], [-15.477, 4.104, 0.0], [-9.673, 2.736, 0.0], [-11.608, 4.104, 0.0], [-3.869, 0.0, 1.935], [-5.804, 1.368, 1.935], [0.0, 0.0, 1.935], [-1.935, 1.368, 1.935], [-15.477, 0.0, 1.935], [-17.412, 1.368, 1.935], [-11.608, 0.0, 1.935], [-13.542, 1.368, 1.935], [-7.738, 0.0, 1.935], [-9.673, 1.368, 1.935], [-1.935, 2.736, 3.869], [-3.869, 4.104, 3.869], [-17.412, 2.736, 3.869], [0.0, 4.104, 3.869], [-13.542, 2.736, 3.869], [-15.477, 4.104, 3.869], [-9.673, 2.736, 3.869], [-11.608, 4.104, 3.869], [-5.804, 2.736, 3.869], [-7.738, 4.104, 3.869], [-0.012, 0.002, 5.798], [-1.942, 1.381, 5.834], [-15.471, -0.01, 5.804], [-17.412, 1.354, 5.797], [-11.608, -0.004, 5.797], [-13.542, 1.356, 5.8], [-7.73, 0.006, 5.797], [-9.673, 1.365, 5.803], [-3.87, -0.004, 5.816], [-5.796, 1.381, 5.832], [-7.741, 4.097, 7.715], [-11.632, 4.082, 7.714], [-15.456, 4.068, 7.725], [-19.34, 4.093, 7.721], [-3.87, 4.133, 7.783], [-17.395, 2.73, 7.72], [-9.689, 2.743, 7.733], [-13.539, 2.687, 7.753], [-5.802, 2.744, 7.791], [-1.939, 2.741, 7.795], [-7.798, 5.505, 9.607], [-19.29, 5.497, 9.616], [-11.643, 5.416, 9.655], [-15.446, 5.396, 9.67], [-3.887, 5.55, 9.703], [-9.742, 1.328, 9.631], [-17.336, 1.316, 9.622], [-13.561, 1.32, 9.708], [-5.858, 1.399, 9.768], [-1.893, 1.373, 9.766], [-19.141, 4.057, 11.446], [-7.923, 4.164, 11.491], [-3.878, 4.061, 11.514], [-11.62, 3.982, 11.528], [-17.287, 2.645, 11.542], [-9.66, 2.618, 11.584], [-1.83, 2.879, 11.618], [-15.421, 4.08, 11.654], [-5.947, 2.905, 11.632], [-13.518, 2.624, 11.696], [-18.799, 4.798, 13.634], [-8.881, 4.726, 13.61], [-15.93, 5.129, 13.704], [-3.943, 4.645, 13.759], [-11.804, 4.653, 13.757], [-17.108, 1.782, 13.787], [-13.359, 1.644, 13.868], [-9.255, 1.701, 13.837], [-6.168, 0.398, 13.957], [-1.664, 0.442, 13.948], [-6.208, 2.883, 14.025], [-1.71, 2.877, 14.026], [-15.249, 1.623, 15.406], [-8.023, 3.052, 15.542], [-7.925, 0.336, 15.744], [-17.631, 0.297, 15.771], [-12.779, 3.076, 15.692], [-0.758, 4.385, 15.752], [-5.552, 4.385, 15.81], [-12.803, 0.325, 15.833], [-0.712, 1.675, 15.879], [-17.609, 3.073, 15.723], [-5.478, 1.663, 15.91], [-10.37, 4.42, 15.829], [-3.172, 3.024, 15.855], [-10.411, 1.686, 15.894], [-3.126, 0.346, 15.911], [-15.112, 4.305, 15.91], [-8.808, 1.72, 17.916], [-16.039, 0.324, 17.847], [-18.447, 1.676, 17.94], [-13.654, 1.696, 17.872], [-1.545, 3.045, 17.94], [-6.425, 3.044, 17.907], [-8.797, 4.424, 17.881], [-6.409, 0.305, 17.973], [-16.077, 3.006, 17.882], [-1.548, 0.303, 17.96], [-18.47, 4.412, 17.897], [-11.254, 3.069, 17.942], [-11.222, 0.325, 17.993], [-3.98, 4.413, 17.967], [-13.635, 4.422, 18.0], [-3.967, 1.688, 18.101], [-10.37, 4.428, 20.266], [-10.352, 1.699, 20.19], [-7.953, 3.052, 20.276], [-5.543, 4.41, 20.273], [-7.97, 0.288, 20.186], [-5.56, 1.687, 20.222], [-3.1, 3.062, 20.281], [-0.679, 4.413, 20.24], [-3.107, 0.304, 20.252], [-0.684, 1.679, 20.235], [-17.623, 3.052, 20.237], [-15.228, 4.399, 20.149], [-17.627, 0.313, 20.191], [-15.209, 1.667, 20.268], [-12.794, 3.048, 20.26], [-12.806, 0.324, 20.188], [-8.794, 4.438, 22.478], [-8.825, 1.677, 22.378], [-6.386, 3.021, 22.488], [-3.971, 4.429, 22.484], [-6.396, 0.303, 22.382], [-3.988, 1.68, 22.364], [-1.55, 3.057, 22.418], [-18.466, 4.434, 22.397], [-1.547, 0.312, 22.416], [-18.457, 1.681, 22.397], [-16.044, 3.068, 22.399], [-13.641, 4.428, 22.37], [-16.057, 0.312, 22.376], [-13.647, 1.683, 22.424], [-11.228, 3.031, 22.433], [-11.238, 0.318, 22.392]]}}], "notes_on_the_results": {"notes": ["the search could add or remove atoms at the chemical potentials given, as if from a reservoir, and the interface energy includes what that gained; had the two crystals been their only source, with pure elements left over, the same cells would give 1.58 J/m², or less if those elements reacted in turn"]}, "run_times": ["structure search with the learned potential PET-MAD, 8 runs (195 to 264 atoms): 538 to 987 s each on 16 vCPUs (AMD EPYC, Intel Xeon).", "r²SCAN relaxation in our DFT code, 2 runs (197 to 249 atoms): 706 to 941 s each on 16 vCPUs (Intel Xeon).", "r²SCAN single point in our DFT code (197 atoms): 891 s on 16 vCPUs (AMD EPYC).", "r²SCAN single point in our DFT code (249 atoms): 338 s on 60 vCPUs (AMD EPYC)."]}